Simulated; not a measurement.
{"series": "(CH3)2NNH2* → N(CH3)2* + NH2* on Mo(110)", "what_changes": "the layer that covers the face", "about": "These values are gathered from the members' own records, and the series may have further members that aren't given here. A pair of members is compared in the methods that have both. The methods disagree on it if two put it in opposite orders, each by more than any stated margin, and it's otherwise too close to tell if one is within that margin. Signs are counted likewise. A percentage is null where the mean size is within the margin. Agreement between methods doesn't show that they're right.", "quantities": [{"quantity": "the top above the free molecule, in eV", "methods_and_checks": ["Plane-wave PAW DFT. rev-vdW-DF2 made the structures and vibrations, from starts that learned potentials proposed, and r²SCAN+rVV10, optB88-vdW and RPBE are single points on those structures. optB88-vdW is close kin to rev-vdW-DF2, so their agreement shows little. RPBE has no dispersion, so it binds large fragments too weakly, to the slab and to each other. A star marks what is adsorbed. Energies are electronic, with no zero-point energy unless they say so. PET-MAD ran with D3 dispersion. A covered cell keeps its whole layer, and no barrier to getting through that is counted. Against 15 barriers of small molecules on Ru, Rh, Ir and NiAl, derived from measurements (three are those of functionals that match molecular beams, one of them RPBE), the mean absolute error was 0.41 eV (46% of the mean size) in rev-vdW-DF2, 0.50 (55%) in r²SCAN+rVV10, 0.35 (39%) in optB88-vdW and 0.16 (18%) in RPBE. On average rev-vdW-DF2 put the 7 from the gas 0.56 eV (77%) too low, the 5 splittings on the surface 0.29 eV (31%) too low and the 3 recombinations 0.28 eV (22%) too high. In rev-vdW-DF2, 29 differences between them of over 0.2 eV (0.87 on average) were 58% off, and 86% had the right sign. So rev-vdW-DF2 missed our pass mark (0.2 eV and 25%, with differences under 50% off and 85% right in sign). RPBE met it. Trends between faces are barely tested. No measured case had a halogen, a precursor or a large ligand, or was on Mo or a silicide. That check is of clean faces. Among spectators only two values were checked, water's binding among O on Ru and CO's barrier to burning among O on Rh (with 0.44 of a layer, against the measured 0.5), and the mean absolute error was 0.18 eV (20% of the mean size) in rev-vdW-DF2, 0.33 (37%) in r²SCAN+rVV10, 0.18 (21%) in optB88-vdW and 0.27 (30%) in RPBE. These are too few for a pass."], "members": [{"member": "none", "rev-vdW-DF2": -1.44, "r²SCAN+rVV10": -1.52, "optB88-vdW": -1.51, "RPBE": -0.29}, {"member": "PhMe*, 2 in the cell, or 1.1 a nm² (PhMe is toluene, C7H8)", "note": "Its own record lists doubts.", "r²SCAN+rVV10": -1.28, "optB88-vdW": -1.31, "RPBE": -0.05}, {"member": "C6H6*, 3 in the cell, or 1.7 a nm² (C6H6 is benzene, C6H6)", "note": "Its own record lists doubts.", "rev-vdW-DF2": -1.13, "r²SCAN+rVV10": -1.18, "optB88-vdW": -1.23, "RPBE": 0.23}, {"member": "PhEt*, 3 in the cell, or 1.7 a nm² (PhEt is ethylbenzene, C8H10)", "note": "Its own record lists doubts.", "rev-vdW-DF2": -0.9, "r²SCAN+rVV10": -0.92, "optB88-vdW": -1.02, "RPBE": 0.6}, {"member": "CH2CHCHCH2*, 2 in the cell, or 1.8 a nm²", "note": "Its own record lists doubts. ", "rev-vdW-DF2": -1.2, "r²SCAN+rVV10": -1.25, "optB88-vdW": -1.33, "RPBE": 0.05}, {"member": "(Cp)*, 4 in the cell, or 2.3 a nm² (Cp is cyclopentadienyl, C5H5)", "note": "Its own record lists doubts.", "rev-vdW-DF2": -0.93, "r²SCAN+rVV10": -0.95, "optB88-vdW": -1.03, "RPBE": 0.76}, {"member": "(EtCp)*, 4 in the cell, or 2.3 a nm² (EtCp is ethylcyclopentadienyl, C7H9)", "note": "Its own record lists doubts.", "rev-vdW-DF2": -0.48, "r²SCAN+rVV10": -0.54, "optB88-vdW": -0.61, "RPBE": 1.26}, {"member": "acac*, 4 in the cell, or 2.3 a nm² (acac is acetylacetonate, C5H7O2)", "note": "Its own record lists doubts. ", "rev-vdW-DF2": -0.75, "r²SCAN+rVV10": -0.86, "optB88-vdW": -0.77, "RPBE": 1.08}, {"member": "CH2CHCH2*, 3 in the cell, or 2.7 a nm²", "note": "Its own record lists doubts. ", "rev-vdW-DF2": -0.62, "r²SCAN+rVV10": -0.64, "optB88-vdW": -0.82, "RPBE": 0.68}, {"member": "(CH3)3CN*, 5 in the cell, or 2.9 a nm²", "note": "Its own record lists doubts.", "rev-vdW-DF2": -0.16, "r²SCAN+rVV10": -0.24, "optB88-vdW": -0.27, "RPBE": 1.81}, {"member": "PF3*, 4 in the cell, or 3.6 a nm²", "note": "Its own record lists doubts.", "rev-vdW-DF2": -1.78, "r²SCAN+rVV10": -1.83, "optB88-vdW": -1.93, "RPBE": -0.23}, {"member": "N(CH3)2*, 5 in the cell, or 4.5 a nm²", "note": "On the lowest proposed path DFT couldn't converge this step's saddle, so the barrier is only an estimate, which may be too high or too low. Its own record lists doubts. ", "rev-vdW-DF2": 0.13, "r²SCAN+rVV10": 0.11, "optB88-vdW": -0.09, "RPBE": 1.54}, {"member": "Br*, 6 in the cell, or 5.3 a nm²", "note": "Its own record lists doubts. ", "rev-vdW-DF2": -0.67, "r²SCAN+rVV10": -0.73, "optB88-vdW": -0.77, "RPBE": 0.84}, {"member": "I*, 6 in the cell, or 5.3 a nm²", "note": "Its own record lists doubts. ", "rev-vdW-DF2": -0.19, "r²SCAN+rVV10": -0.25, "optB88-vdW": -0.25, "RPBE": 1.47}, {"member": "Cl*, 9 in the cell, or 8.0 a nm²", "note": "Its own record lists doubts. ", "rev-vdW-DF2": 0.38, "r²SCAN+rVV10": 0.31, "optB88-vdW": 0.32, "RPBE": 2.19}, {"member": "CO*, 12 in the cell, or 10.7 a nm²", "note": "Its own record lists doubts.", "rev-vdW-DF2": -0.16, "r²SCAN+rVV10": -0.52, "optB88-vdW": -0.02, "RPBE": 2.62}, {"member": "F*, 12 in the cell, or 10.7 a nm²", "note": "Its own record lists doubts. ", "rev-vdW-DF2": -1.46, "r²SCAN+rVV10": -1.48, "optB88-vdW": -1.57, "RPBE": -0.13}, {"member": "NH*, 12 in the cell, or 10.7 a nm²", "note": "Its own record lists doubts.", "rev-vdW-DF2": 0.11, "r²SCAN+rVV10": 0.07, "optB88-vdW": -0.01, "RPBE": 1.21}, {"member": "O*, 12 in the cell, or 10.7 a nm²", "note": "Its own record lists doubts. ", "r²SCAN+rVV10": -1.29, "optB88-vdW": -1.33, "RPBE": 0.26}]}]}